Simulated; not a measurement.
{"formula": "SrNi2Cu3", "space_group": "P6/mmm", "property": "orbital make-up of the electronic states", "method": {"name": "r²SCAN, with Löwdin's projections of the states", "program": "our DFT code", "known_error": "In our tests on 61 crystals, our DFT code and VASP agreed within 0.05 eV on a centre and 1 point on a share nine times in ten, but another choice of orbitals often changes a share by 10 to 60% of itself, and typically moves a centre by 0.1 eV, or by 0.3 for an early metal's d and 0.7 for a metal's p."}, "notes": ["Our DFT code projects the states on free atoms' orbitals, made orthogonal by Löwdin's method, and our own script averages over energy, so counts and shares are approximate.", "A shell's centre is the mean energy of the middle 80% of its filled states, over all its element's atoms, and its marks are the means around their 10% and 90% points. Its count includes its share of the bonds, so a formally empty shell has one too.", "Energies are from the Fermi level, and states are counted down to −12 eV. A shell may have gaps between its marks, so its centre is a mean and needn't be a level. Weight in a distant band can pull a mark far out, and the centre too.", "Densities of states are of both spins, and are converged to about 5%, except beside narrow peaks and in dips. Those at the Fermi level are averaged over about 0.1 eV, so beside a steep edge they take in its tail.", "The rest of the states lies in shells that aren't named, such as most elements' outer s, or in no orbital, as between the atoms. Most metals' empty p shells aren't projected on, so their neighbours' counts and shares take in part of that weight.", "The empty d shell of Sr is projected on for the shares, and not for the counts.", "The d shell of Sr is wide enough to take in part of the neighbours' states, so its weight at the Fermi level can be too high."], "values": {"filled_shells": {"Ni 3d": {"electrons_per_atom": 9.1, "centre_eV": -1.16, "lower_mark_eV": -3.0, "upper_mark_eV": -0.4}, "Cu 3d": {"electrons_per_atom": 9.8, "centre_eV": -2.96, "lower_mark_eV": -3.9, "upper_mark_eV": -1.6}}, "states_at_the_fermi_level_per_eV_per_atom": 0.44, "mean_states_per_eV_per_atom_in_ranges_from_the_fermi_level": {"−1.5 to 0 eV": 1.86, "−0.3 to 0 eV": 0.88, "0 to 0.3 eV": 0.36, "0 to 1.5 eV": 0.37}, "shares_at_the_fermi_level_percent": {"Ni 3d": 47, "Cu 3d": 11, "Sr 4d": 9, "the rest": 32}, "states_at_the_fermi_level_per_eV_per_atom_of_its_element": {"Sr 4d": 0.25, "Ni 3d": 0.63, "Cu 3d": 0.1}}, "structure": {"cell": {"a": 5.105, "c": 3.945}, "sites": [["Sr", "1a", 0, 0, 0], ["Ni", "2c", "1/3", "2/3", 0], ["Cu", "3g", 0.5, 0, 0.5]], "relaxed_in": "r²SCAN", "starting_structure": "a calculated one from the Open Quantum Materials Database"}, "ground_state": {"method": "r²SCAN", "program": "our DFT code", "energy_above_hull_meV_per_atom": 37, "magnetic_order": "none"}, "notes_on_the_results": {"notes": ["Within 1.5 eV of the Fermi level the density of states, per eV and atom and averaged over about 0.1 eV, is highest (3.10) at −0.80 eV. It stays above half of that from −1.18 to −0.33 eV. Within 1.5 eV of the Fermi level it is lowest (0.26) at +0.50 eV."]}, "run_times": {"this_property": ["Our DFT code, r²SCAN single point with density of states, 2 runs (6 atoms, 576 k-points, 3,825-point k-mesh for the density of states): 32 to 35 s each on 4 vCPUs (AMD EPYC).", "Of these, the runs added for the analysis of the shells (methods run: r²SCAN) used 2.1 vCPU-minutes.", "Of these, the runs added for the analysis of the Fermi level (methods run: r²SCAN) used 2.3 vCPU-minutes.", "A calculation may also rest on runs that weren't added for it."]}}